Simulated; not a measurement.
{"formula": "Sr10O(PO4)6", "space_group": "P3", "property": "second-order optical susceptibility", "method": {"name": "r²SCAN perturbation theory to third order, for the electrons at low frequency with the ions held", "program": "The DFT code, with our own scripts for the figures over directions", "known_error": "In our tests on 17 crystals with gaps over 1.5 eV in r²SCAN, a main entry was typically 15% from the one measured with infrared light and at worst 3 times it, in NaNO₂, and small entries were far rougher."}, "notes": ["The response has local fields but no excitons, and keeps r²SCAN's own gap, which is about 3.3 eV on its k-mesh, though a mesh can miss the band edges.", "d is half of χ⁽²⁾, in Voigt's notation with x along a and z along c. Symmetry, and Kleinman's at low frequency, gives the entries that aren't listed, and all change sign in the inverted crystal.", "A powder's d is Kurtz and Perry's root mean square over orientations, which ignores phase matching. The largest d is a size, without its sign.", "Miller's ratio is the powder's d over the cube of the mean linear susceptibility.", "The remaining notes are on the crystal's structure and ground state.", "The gap in r²SCAN is typically 20 to 30% too narrow, by our tests."], "caution": "Some of these results are doubtful; see the notes after them.", "values": {"powder_d_pm_per_V": 0.84, "largest_d_with_pump_and_harmonic_polarised_alike_pm_per_V": 1.36, "light_polarised_for_that_d": "along c", "d_pm_per_V": {"d33": 1.36, "d11": -0.87, "d22": 0.23, "d31": -0.03}, "refractive_indices_for_light_polarised": {"across c": 1.666, "along c": 1.667}, "miller_ratio_pm_per_V": 0.15}, "structure": {"cell": {"a": 9.744, "c": 7.264}, "sites": [["Sr", "1a", 0, 0, 0], ["Sr", "1a", 0, 0, 0.4913], ["Sr", "1b", "1/3", "2/3", 0.0292], ["Sr", "1b", "1/3", "2/3", 0.5213], ["Sr", "3d", 0.4107, 0.3492, 0.7672], ["Sr", "3d", 0.4299, 0.1086, 0.2547], ["P", "3d", 0.027, 0.3039, 0.7613], ["P", "3d", 0.0727, 0.7083, 0.2644], ["O", "1c", "2/3", "1/3", 0.164], ["O", "3d", 0.038, 0.611, 0.0851], ["O", "3d", 0.0954, 0.8799, 0.7281], ["O", "3d", 0.1448, 0.4837, 0.7727], ["O", "3d", 0.1833, 0.1831, 0.254], ["O", "3d", 0.1952, 0.4496, 0.2867], ["O", "3d", 0.3054, 0.0687, 0.94], ["O", "3d", 0.3649, 0.0951, 0.6074], ["O", "3d", 0.4063, 0.4075, 0.4288]], "relaxed_in": "r²SCAN", "starting_structure": "a calculated one from the Materials Project"}, "ground_state": {"method": "r²SCAN", "program": "dft", "energy_above_hull_meV_per_atom": 14, "magnetic_order": "none"}, "notes_on_the_results": {"notes": ["A polar vibration, at 17i cm⁻¹, is too near zero to tell whether the crystal would distort."]}, "run_times": {"this_property": ["r²SCAN DFPT Raman tensors and χ⁽²⁾ with their ground state (41 atoms, 12 k-points, further k-points of its own for the field's response): 11 min on 16 vCPUs (Intel Xeon)."]}}